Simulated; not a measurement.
{"formula": "ScB2", "space_group": "P6/mmm", "property": "the elastic constants, and the bulk, shear and Young's moduli", "method": {"name": "small strains, starting from the crystal as relaxed in PBEsol", "program": "our DFT code", "run_in": "PBEsol", "as_run": ["Our DFT code strained the relaxed crystal, in PBEsol."], "in_general": "The cell is strained slightly along each independent direction, its atoms are relaxed, and the elastic constants are read from the stresses, in the ground state's own method and magnetic order. The moduli are Hill's means for a dense polycrystal at 0 K. They say how a perfect crystal gives at first, and nothing of when it yields or breaks. Our DFT code, VASP or ABINIT gives the forces and stresses, and our own scripts fit the constants to them. Outside our DFT code they also relax the atoms, and they correct VASP's stress for its cutoff."}, "notes": ["Our DFT code strained the relaxed crystal, in PBEsol."], "structure": {"cell": {"a": 3.125, "c": 3.486}, "sites": [["Sc", "1a", 0, 0, 0], ["B", "2d", "1/3", "2/3", 0.5]], "relaxed_in": "PBEsol", "starting_structure": "a measured one from the Crystallography Open Database"}, "values": {"bulk_modulus_in_GPa": 201, "shear_modulus_in_GPa": 205, "Young's_modulus_in_GPa": 458}, "notes_on_the_results": {"notes": ["Elastic constants in GPa (atoms relaxed under strains of about 2%, x along a and y in the plane of a and b): C₁₁ = 517, C₁₂ = 51.0, C₁₃ = 73.6, C₃₃ = 387, C₄₄ = 195.", "A polycrystal, by Hill's mean: bulk modulus 201 GPa, shear modulus 205 GPa, Young's modulus 458 GPa, Poisson's ratio 0.12."]}, "run_times": {"this_calculation": ["Our DFT code, PBEsol relaxation in a fixed cell for the elastic constants, 2 runs (3 atoms, 12,096 k-points, 1 step): 3 s each on 4 vCPUs (AMD EPYC).", "Our DFT code, PBEsol relaxation in a fixed cell for the elastic constants, 2 runs (3 atoms, 12,096 k-points, 3 steps): 12 to 13 s each on 16 vCPUs.", "Together these used 7.1 vCPU-minutes."]}}